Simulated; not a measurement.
{"formula": "NaCePd2In4", "space_group": "Amm2", "property": "relaxed structure and formation energy", "method": {"name": "r²SCAN", "program": "dft", "known_error": "On alloys and other crystals with few anions or none in our tests, it missed measured formation enthalpies by 0.05 eV per atom and volumes by 1.5% on average. Its competing phases and elements may have used any of our builds. Put on one zero, their energies agreed within 0.13 meV per atom in nine of ten, but about one magnetic run in fifty ended in another state."}, "notes": ["A learned potential took the relaxation's first steps, and DFT finished it. No distortion of lower symmetry was looked for, except any that an order of spins or orbitals brings, so the crystal may be unstable against one.", "The hull is built from a list of measured and predicted phases of these elements, in the same method. Most of those were relaxed by a learned potential and then loosely by DFT, which in a few left the potential's cell as it was.", "In our tests the cohesive energies of 22 transition metals missed by 0.4 eV per atom on average, and a compound carries its elements' errors in proportion.", "The states at the Fermi level are averaged over about 0.1 eV.", "A label such as Pd1 counts that element's sites, in the structure's order.", "Our list of phases has no other structure of this formula, so none was compared.", "r²SCAN leaves the 4f electron of trivalent Ce at the Fermi level, which can make an insulator a metal. A partly filled 4f shell has several states in r²SCAN, and a calculation can end in one that is up to 0.1 eV per atom above the lowest.", "r²SCAN can give a metal moments that are too large, or that the real one lacks, and can choose the wrong order.", "The moment on Ce is the spin alone, without the orbital moment, which opposes the spin and is usually larger."], "caution": "Some of these results are doubtful; see the notes after them.", "structure": {"cell": {"a": 7.767, "b": 4.549, "c": 10.275}, "sites": [["Na", "2a", 0, 0, 0], ["Ce", "2b", 0.5, 0, 0.1355], ["Pd", "2a", 0, 0, 0.2784], ["Pd", "2b", 0.5, 0, 0.8559], ["In", "4c", 0.1906, 0, 0.7154], ["In", "4c", 0.2935, 0, 0.4256]], "relaxed_in": "r²SCAN", "before_relaxation": {"source": "a calculated one from the Open Quantum Materials Database", "space_group": "Amm2", "cell": {"a": 7.853, "b": 4.537, "c": 10.467}, "sites": [["Na", "2a", 0, 0, 0], ["Ce", "2b", 0.5, 0, 0.1349], ["Pd", "2a", 0, 0, 0.2776], ["Pd", "2b", 0.5, 0, 0.85], ["In", "4c", 0.1913, 0, 0.7137], ["In", "4c", 0.2927, 0, 0.4253]]}}, "values": {"formation_energy_eV_per_atom": -0.593, "energy_above_hull_meV_per_atom": 0, "cohesive_energy_eV_per_atom": 3.45, "band_gap_eV": 0.0, "states_at_fermi_level_per_eV_per_atom": 0.4, "unenhanced_sommerfeld_coefficient_mJ_per_K2_per_mol_of_atoms": 0.94, "density_g_per_cm3": 7.64, "volume_Å3_per_atom": 22.69, "magnetic_order": "ferromagnetic", "kind_of_order_is_decided_in_this_method": false, "net_moment_μB_per_formula_unit": 1.12, "dimensions_of_bonding": 3, "is_polar": true, "nearest_neighbours_Å": {"Pd–In": 2.74, "Na–Pd": 2.86, "Ce–Pd": 2.87}, "neighbours": {"Na": "3 Pd (1 at 2.86 and 2 at 3.22 Å) and 10 In (2 at 3.28, 4 at 3.31 and 4 at 3.50 Å)", "Ce": "3 Pd (1 at 2.87 and 2 at 3.21 Å) and 10 In (2 at 3.38, 4 at 3.41 and 4 at 3.52 Å)", "Pd1": "6 In (2 at 2.74 and 4 at 2.79 Å) and 3 Na (1 at 2.86 and 2 at 3.22 Å)", "Pd2": "6 In (2 at 2.80 and 4 at 2.87 Å) and 3 Ce (1 at 2.87 and 2 at 3.21 Å)", "In1": "3 Pd (2 at 2.79 and 1 at 2.80 Å), 4 In (1 at 2.96, 1 at 3.08 and 2 at 3.24 Å), 3 Na (1 at 3.28 and 2 at 3.50 Å) and 2 Ce at 3.41 Å", "In2": "3 Pd (1 at 2.74 and 2 at 2.87 Å), 4 In (1 at 3.08, 1 at 3.21 and 2 at 3.24 Å), 2 Na at 3.31 Å and 3 Ce (1 at 3.38 and 2 at 3.52 Å)"}, "lowest_mixture_of_other_formulas": [{"formula": "CePd2In4", "space_group": "Pnma", "share_of_atoms": 0.438, "formation_energy_eV_per_atom": -0.658, "structure_is_from": "the Materials Project"}, {"formula": "CePd2In2", "space_group": "P2_1/m", "share_of_atoms": 0.312, "formation_energy_eV_per_atom": -0.763, "structure_is_by_analogy": true}, {"formula": "NaIn", "space_group": "Fd-3m", "share_of_atoms": 0.25, "formation_energy_eV_per_atom": -0.254, "structure_is_from": "the Materials Project"}], "energy_above_that_mixture_meV_per_atom": -3}, "notes_on_the_results": {"notes": ["The formation energy is relative to bcc Na, fcc Ce, fcc Pd (ferromagnetic in r²SCAN, unlike the real metal; the moments lower that metal by about 10 meV per Pd atom) and tetragonal In.", "The magnetic order is undecided, since the lowest states are too close to rank with confidence.", "The magnetic order is in doubt, since the runs that ranked the orders may have filled the orbitals differently."]}, "run_times": {"relaxation_and_ground_state": ["The learned potential PET-MAD, first guess at the structure, which DFT may not use (8 atoms): 10 s on 4 vCPUs (Intel Xeon).", "r²SCAN single point, 3 runs (8 atoms, spin-polarised): from 28 s (75 k-points) to 83 s (256 k-points, light settings) on 4 vCPUs (AMD EPYC), summing to 3.0 min.", "r²SCAN single point, 8 runs (spin-polarised): from 29 s (16 atoms, 96 k-points, light settings) to 8.1 min (16 atoms, 270 k-points) on 16 vCPUs, summing to 27 min.", "r²SCAN single point (32 atoms, 144 k-points, spin-polarised): 2.0 h on 32 vCPUs (Intel Xeon).", "r²SCAN relaxation, 2 runs (spin-polarised): 3.3 min (8 atoms, 240 k-points, 8 steps) and 5.0 min (16 atoms, 270 k-points, 4 steps) on 16 vCPUs.", "r²SCAN relaxation (16 atoms, 270 k-points, spin-polarised, 4 steps): 12 min on 32 vCPUs (AMD EPYC).", "r²SCAN single point (8 atoms, 192 k-points, light settings): 6 s on 4 vCPUs (AMD EPYC).", "r²SCAN single point, 2 runs (32 atoms, spin-polarised): 7.0 min (64 k-points, light settings) and 67 min (144 k-points) on 16 vCPUs (Intel Xeon).", "r²SCAN single point with band energies (8 atoms, 540 k-points, bands at 244 k-points, spin-polarised): 82 s on 16 vCPUs (AMD EPYC).", "Together these used 99 vCPU-hours."]}}